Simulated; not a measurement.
{"formula": "Hf2ZrFe", "space_group": "Cmcm", "property": "magnetocrystalline anisotropy and orbital moments", "method": {"name": "r²SCAN with spin–orbit coupling, in the projected form, by second variation, summed by tetrahedra", "program": "dft", "known_error": "On 20 ferromagnetic metals in our tests, given their measured structures and orders, it had the measured easy direction for 16 and the anisotropy constant within a factor of two for 10, but another order can reverse its sign. r²SCAN has no unique form for spins that can tilt. On 60 random magnets with small cells, in the DFT code but with smearing, older PAW data and coarser k-meshes, the spin–orbit part in its multicollinear form, which we trust less, differed from the projected form's by a median of 21%, and had the other sign for 6. In the projected form, second variation came within 10% of self-consistent runs for 56 of the 58 of those that had both."}, "notes": ["With so heavy an element, second variation can be a third off a self-consistent result.", "The anisotropy is for 0 K, and includes the dipolar energy. We haven't tested the orbital moments against measurements.", "The remaining notes are on the crystal's structure and ground state.", "r²SCAN puts the magnetic metals Cr, Fe and Co too low in energy beside many of their compounds, so one that has been made can seem unstable, most of all where that element is among its competing phases.", "r²SCAN can give a metal moments that are too large, or that the real one lacks, and can choose the wrong order."], "caution": "The crystal's structure or ground state is in some doubt; see the notes after the results.", "structure": {"cell": {"a": 3.307, "b": 11.078, "c": 8.589}, "sites": [["Hf", "8f", 0, 0.1385, 0.06], ["Zr", "4c", 0, 0.4362, 0.25], ["Fe", "4c", 0, 0.7433, 0.25]], "relaxed_in": "r²SCAN", "starting_structure": "a calculated one from the Alexandria database"}, "values": {"anisotropy_constant_MJ_per_m3": 0.51, "anisotropy_energy_meV_per_magnetic_atom": 0.25, "easy_axis": "a", "hard_axis": "b", "direction_is_clear_of_the_k_point_error": true, "orbital_moments_μB": {"spins along a": {"Hf": -0.011, "Zr": 0.006, "Fe": 0.03}, "spins along c": {"Hf": -0.028, "Zr": -0.003, "Fe": 0.029}}}, "ground_state": {"method": "r²SCAN", "program": "dft", "energy_above_hull_meV_per_atom": 92, "magnetic_order": "antiferromagnetic", "kind_of_order_is_decided_in_this_method": false}, "notes_on_the_results": {"notes": ["In the calculated order, spins are parallel out to 3.31 Å, and opposed in all of the Fe–Fe pairs at 4.60 Å and in all at 5.78 Å. The real crystal's pattern can be another.", "Spin–orbit coupling is added to the collinear state by second variation. In r²SCAN the spin moments within atomic spheres are Hf ±0.15, Zr ±0.06, Fe ±1.66 μB.", "The easiest direction is a. Spins along c cost 0.250 meV per magnetic atom more, and along b, the hardest, 1.855. The barrier between the first two is K = 0.51 MJ/m³, to within about 0.05 from the k-points and how they are summed.", "In meV per magnetic atom, the energy along c less that along a is made of +0.221 from spin–orbit coupling in second variation with smearing, +0.020 from removing the smearing and +0.009 from the dipolar fields between the atoms (without a sample's shape). Half the change in each element's spin–orbit energy is Hf +0.236, Zr +0.065, Fe −0.122. That splits what two elements cause together equally between them, and would add up to the first part if second order were exact.", "Orbital moments are means over a site's atoms, projected on orthogonalised (Löwdin) atomic orbitals, in second variation, and positive where parallel to the atom's spin.", "The dipolar part is summed over the spin density of the run without spin–orbit coupling. It leaves out each atom's field on itself, taking an atom to be all the points that lie nearest to it. With touching spheres as the atoms, it would be +0.008 meV per magnetic atom, in place of +0.009.", "In its projected form, r²SCAN sees the spin density only along the direction that is being tested, so a tilt of the spins away from that direction has no exchange field.", "The finest k-mesh has 4,374 points. The directions' energies are summed on it by tetrahedra, which have no smearing but converge more slowly with the k-mesh. The density, the spin and orbital moments and the elements' shares have a Gaussian smearing of 0.1 eV. The PAW data and the cutoff, of 561 eV, are the defaults of the DFT code.", "The remaining notes are on the crystal's structure and ground state.", "The magnetic order is undecided, since the lowest states are too close to rank with confidence."]}, "run_times": {"this_property": ["r²SCAN single point (16 atoms, 162 k-points, spin-polarised): 21 s on 16 vCPUs (Intel Xeon).", "NumPy and SciPy, dipolar sum over the spin density: 4 s on 16 vCPUs (Intel Xeon).", "r²SCAN single point with force-theorem magnetic anisotropy, continued from the converged state, 2 runs (16 atoms, 162 k-points, spin-polarised): 6.2 min (1,296-point k-mesh for the non-self-consistent bands) and 14 min (4,374-point k-mesh for the non-self-consistent bands) on 16 vCPUs (Intel Xeon).", "Together these used 5.5 vCPU-hours."]}}